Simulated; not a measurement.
{"formula": "Ba2Ti3Nb4O18", "space_group": "P2_1/c", "property": "Bader charges", "method": {"name": "r²SCAN, with Bader's analysis of the density", "program": "our DFT code", "known_error": "In our tests on over 100 crystals, our DFT code's and VASP's mean charges of an element differed by 0.01 e in the median, and by about 0.3 e at most, in perchlorates, where our DFT code's match a calculation with all the electrons."}, "notes": ["Sites are numbered by element in the order of the structure's list, and are given only where an element's atoms differ by 0.05 e or more.", "A Bader charge is not an oxidation state: in a salt it's usually smaller, and in an alloy it also counts how the atoms share the space.", "Our own script averages the atoms' charges, and gives any maximum of the density on a bond between two like atoms of a non-metal or metalloid to those atoms.", "The remaining notes are on the crystal's structure and ground state.", "In a wide-gap oxide of Ti, V, Nb, Ta, Mo or W, the gap in r²SCAN is typically 0 to 15% below the measured edge of absorption, by our tests."], "structure": {"cell": {"a": 10.033, "b": 9.963, "c": 7.403, "beta": 111.67}, "sites": [["Ba", "4e", 0.2025, 0.0862, 0.5633], ["Ti", "2a", 0, 0, 0], ["Ti", "4e", 0.3767, 0.0142, 0.0896], ["Nb", "4e", 0.1026, 0.7455, 0.3481], ["Nb", "4e", 0.486, 0.7262, 0.9899], ["O", "4e", 0.0174, 0.5894, 0.7447], ["O", "4e", 0.0695, 0.1615, 0.1459], ["O", "4e", 0.0972, 0.6658, 0.1215], ["O", "4e", 0.1921, 0.5687, 0.5212], ["O", "4e", 0.2981, 0.676, 0.9589], ["O", "4e", 0.3229, 0.171, 0.9575], ["O", "4e", 0.4062, 0.0909, 0.34], ["O", "4e", 0.4181, 0.585, 0.3861], ["O", "4e", 0.492, 0.6601, 0.7511]], "relaxed_in": "r²SCAN", "starting_structure": "a calculated one from the Materials Project"}, "values": {"mean_charges_e": {"Ba": 1.69, "Ti": 2.35, "Nb": 2.85, "O": -1.21}, "charges_of_unlike_sites_e": {"O1": -1.2, "O2": -1.19, "O3": -1.21, "O4": -1.24, "O5": -1.18, "O6": -1.19, "O7": -1.18, "O8": -1.25, "O9": -1.26}, "mean_basin_volumes_Å3": {"Ba": 23.4, "Ti": 7.0, "Nb": 9.1, "O": 13.3}}, "ground_state": {"method": "r²SCAN", "program": "our DFT code", "energy_above_hull_meV_per_atom": 0, "magnetic_order": "none"}, "run_times": {"this_property": ["Our DFT code, r²SCAN single point with Bader charges (54 atoms, 60 k-points): 45 s on 16 vCPUs (AMD EPYC)."]}}